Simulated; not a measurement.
{"formula": "La2Ni9Al16", "space_group": "Immm", "property": "relaxed structure and formation energy", "method": {"name": "r²SCAN", "program": "dft", "known_error": "On alloys and other crystals with few anions or none in our tests, it missed measured formation enthalpies by 0.05 eV per atom and volumes by 1.5% on average. Its competing phases and elements may have used any of our builds. Put on one zero, their energies agreed within 0.13 meV per atom in nine of ten, but about one magnetic run in fifty ended in another state."}, "notes": ["The hull is built from a list of measured and predicted phases of these elements, in the same method. Most of those were relaxed by a learned potential and then loosely by DFT, which in a few left the potential's cell as it was.", "In our tests the cohesive energies of 22 transition metals missed by 0.4 eV per atom on average, and a compound carries its elements' errors in proportion.", "The states at the Fermi level are averaged over about 0.1 eV.", "A label such as Ni1 counts that element's sites, in the structure's order.", "The formation energy is relative to double hcp La, ferromagnetic fcc Ni and fcc Al.", "Our list of phases has no other structure of this formula, so none was compared."], "structure": {"cell": {"a": 4.037, "b": 11.256, "c": 17.674}, "sites": [["La", "4i", 0, 0, 0.2284], ["Ni", "2a", 0, 0, 0], ["Ni", "4h", 0, 0.2734, 0.5], ["Ni", "4j", 0.5, 0, 0.3795], ["Ni", "8l", 0, 0.3121, 0.3428], ["Al", "4g", 0, 0.3829, 0], ["Al", "4j", 0.5, 0, 0.0812], ["Al", "8l", 0, 0.1213, 0.3968], ["Al", "8l", 0, 0.1719, 0.0795], ["Al", "8l", 0, 0.303, 0.2045]], "relaxed_in": "r²SCAN", "before_relaxation": {"source": "a guess, made by putting other elements into a known structure and scaling its cell", "space_group": "Immm", "cell": {"a": 3.984, "b": 11.456, "c": 17.506}, "sites": [["La", "4i", 0, 0, 0.2278], ["Ni", "2a", 0, 0, 0], ["Ni", "4h", 0, 0.2497, 0.5], ["Ni", "4j", 0.5, 0, 0.3764], ["Ni", "8l", 0, 0.3139, 0.3402], ["Al", "4g", 0, 0.3859, 0], ["Al", "4j", 0.5, 0, 0.0862], ["Al", "8l", 0, 0.1183, 0.3925], ["Al", "8l", 0, 0.1715, 0.0792], ["Al", "8l", 0, 0.3076, 0.2038]]}}, "values": {"formation_energy_eV_per_atom": -0.613, "energy_above_hull_meV_per_atom": 33, "cohesive_energy_eV_per_atom": 4.58, "band_gap_eV": 0.0, "states_at_fermi_level_per_eV_per_atom": 0.31, "unenhanced_sommerfeld_coefficient_mJ_per_K2_per_mol_of_atoms": 0.73, "density_g_per_cm3": 5.12, "volume_Å3_per_atom": 14.87, "magnetic_order": "none", "dimensions_of_bonding": 3, "is_polar": false, "nearest_neighbours_Å": {"Ni–Al": 2.35, "La–Ni": 3.18}, "neighbours": {"La": "6 Ni (4 at 3.18 and 2 at 3.35 Å), 12 Al at 3.22 to 3.44 Å and 2 La at 4.04 Å", "Ni1": "8 Al (4 at 2.39 and 4 at 2.48 Å) [cube]", "Ni2": "10 Al at 2.50 to 2.93 Å and 2 Ni at 2.81 Å", "Ni3": "8 Al (4 at 2.46, 2 at 2.50 and 2 at 2.67 Å) and 2 La at 3.35 Å", "Ni4": "7 Al at 2.35 to 2.54 Å, 1 Ni at 2.81 Å and 2 La at 3.18 Å", "Al1": "4 Ni (2 at 2.50 and 2 at 2.68 Å) and 7 Al (1 at 2.64, 4 at 2.72 and 2 at 2.76 Å)", "Al2": "6 Ni (2 at 2.48, 2 at 2.51 and 2 at 2.93 Å), 5 Al (4 at 2.80 and 1 at 2.87 Å) and 2 La at 3.29 Å", "Al3": "4 Ni (1 at 2.35, 2 at 2.46 and 1 at 2.50 Å), 7 Al at 2.72 to 3.11 Å and 1 La at 3.27 Å", "Al4": "5 Ni (1 at 2.39, 2 at 2.45 and 2 at 2.54 Å), 7 Al at 2.66 to 3.11 Å and 1 La at 3.27 Å", "Al5": "4 Ni (1 at 2.45, 2 at 2.54 and 1 at 2.67 Å), 5 Al (1 at 2.66, 2 at 2.83 and 2 at 2.84 Å) and 3 La (2 at 3.22 and 1 at 3.44 Å)"}, "lowest_mixture_of_other_formulas": [{"formula": "LaNi2Al5", "space_group": "Immm", "share_of_atoms": 0.593, "formation_energy_eV_per_atom": -0.636, "structure_is_from": "the Materials Project"}, {"formula": "Ni3Al4", "space_group": "Ia-3d", "share_of_atoms": 0.259, "formation_energy_eV_per_atom": -0.654, "structure_is_from": "the Materials Project"}, {"formula": "NiAl", "space_group": "Pm-3m", "share_of_atoms": 0.148, "formation_energy_eV_per_atom": -0.676, "structure_is_from": "the Materials Project"}], "energy_above_that_mixture_meV_per_atom": 33}, "notes_on_the_results": {"notes": ["DFT reaches this structure both by itself and after a learned potential has taken the relaxation's first steps. No distortion of lower symmetry was looked for, except any that an order of spins or orbitals brings, so the crystal may be unstable against one.", "No lower state came from starting with parallel or opposed spins."]}, "run_times": {"relaxation_and_ground_state": ["The learned potential PET-OMat, first guess at the structure, which DFT may not use (27 atoms): 9 s on 4 vCPUs (AMD EPYC).", "r²SCAN single point, 3 runs (27 atoms): from 40 s to 58 s (both of those: 24 k-points, spin-polarised) on 4 vCPUs (Intel Xeon), summing to 2.3 min.", "r²SCAN single point, 10 runs: from 8 s (27 atoms, 96 k-points, light settings) to 47 s (54 atoms, 40 k-points, spin-polarised, light settings) on 16 vCPUs, summing to 4.3 min.", "r²SCAN relaxation, 2 runs (27 atoms, 5 steps): 14 s (40 k-points) and 39 s (135 k-points) on 16 vCPUs (Intel Xeon).", "r²SCAN single point with band energies (27 atoms, 144 k-points, bands at 117 k-points): 31 s on 16 vCPUs (Intel Xeon).", "Together these used 1.7 vCPU-hours."]}}